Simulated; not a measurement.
{"formula": "CdCr2Se4", "space_group": "Fd-3m", "property": "the elastic constants, and the bulk, shear and Young's moduli", "method": {"name": "small strains, starting from the crystal as relaxed in PBEsol", "program": "our DFT code", "run_in": "PBEsol", "as_run": ["Our DFT code strained the relaxed crystal, in PBEsol."], "in_general": "The cell is strained slightly along each independent direction, its atoms are relaxed, and the elastic constants are read from the stresses, in the ground state's own method and magnetic order. The moduli are Hill's means for a dense polycrystal at 0 K. They say how a perfect crystal gives at first, and nothing of when it yields or breaks. Our DFT code, VASP or ABINIT gives the forces and stresses, and our own scripts fit the constants to them. Outside our DFT code they also relax the atoms, and they correct VASP's stress for its cutoff."}, "notes": ["Our DFT code strained the relaxed crystal, in PBEsol."], "structure": {"origin_choice": 2, "cell": {"a": 10.676}, "sites": [["Cd", "8a", 0.125, 0.125, 0.125], ["Cr", "16d", 0.5, 0.5, 0.5], ["Se", "32e", 0.2654, 0.2654, 0.2654]], "relaxed_in": "PBEsol", "starting_structure": "a measured one from the Crystallography Open Database"}, "values": {"bulk_modulus_in_GPa": 76, "shear_modulus_in_GPa": 26, "Young's_modulus_in_GPa": 69}, "notes_on_the_results": {"notes": ["Elastic constants in GPa (atoms relaxed under strains of about 1%): C₁₁ = 98.7, C₁₂ = 64.2, C₄₄ = 33.5.", "A polycrystal, by Hill's mean: bulk modulus 75.7 GPa, shear modulus 25.7 GPa, Young's modulus 69.2 GPa, Poisson's ratio 0.35."]}, "run_times": {"this_calculation": ["Our DFT code, PBEsol relaxation in a fixed cell for the elastic constants, 3 runs (14 atoms, 9×9×9 k-mesh, spin-polarised): from 25 s (2 steps) to 2.6 min (4 steps) on 16 vCPUs, summing to 4.6 min."]}}